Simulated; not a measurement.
{"formula": "Sc2AsTe", "space_group": "P6_3/mmc", "property": "electric field gradients and quadrupole couplings", "method": {"name": "r²SCAN", "program": "dft", "known_error": "In our tests on 74 crystals, 83 quadrupole couplings of various elements lay typically 10% from the measured ones, and within 25% four times in five, though small ones can be far off."}, "notes": ["The gradients are for atoms at rest. Vzz is the tensor's principal value of largest size. A coupling is the size of eQVzz/h, for the isotope's tabulated quadrupole moment Q (Stone, IAEA, INDC(NDS)-0833, 2021).", "Spin–orbit coupling is left out, which can move the gradients at and beside Te. In our tests it moved some heavy elements' by next to nothing, and Bi's in Bi₂Se₃ by over half."], "caution": "Some of these results are doubtful; see the notes after them.", "structure": {"cell": {"a": 3.976, "c": 13.342}, "sites": [["Sc", "4f", "1/3", "2/3", 0.6075], ["As", "2a", 0, 0, 0], ["Te", "2c", "1/3", "2/3", 0.25]], "relaxed_in": "r²SCAN", "starting_structure": "a guess, made by putting other elements into another crystal's structure, and relaxing or resizing it with learned potentials"}, "values": {"sites": {"Sc": {"Vzz_1e21_V_per_m2": -0.31, "asymmetry": 0.0, "isotope": "45Sc", "quadrupole_coupling_size_MHz": 1.66, "highest_NQR_line_MHz": 0.356}, "As": {"Vzz_1e21_V_per_m2": 1.49, "asymmetry": 0.0, "Vzz_axis": "along c", "isotope": "75As", "quadrupole_coupling_size_MHz": 11.2, "highest_NQR_line_MHz": 5.61}, "Te": {"Vzz_1e21_V_per_m2": 2.82, "asymmetry": 0.0}}}, "ground_state": {"method": "r²SCAN", "program": "dft", "energy_above_hull_meV_per_atom": 0, "magnetic_order": "none"}, "notes_on_the_results": {"notes": ["By Löwdin's projections, As's p orbital along the axis of Vzz holds 1.40 electrons, and the two across it 1.40 each on average. These counts move charge from anions to cations, so they compare only between sites with like neighbours, and to about 0.03 electron. In our tests an imbalance of under 0.2 electron followed the gradient poorly.", "At Sc and Te, a coarser mesh of k-points may change the gradient by up to a quarter, or by 0.04 × 10²¹ V/m² where it is small.", "The remaining notes are on the crystal's structure and ground state.", "Learned potentials relaxed some other structures of this formula and put them higher, and DFT didn't calculate them, so one may still be lower."]}, "run_times": {"this_property": ["r²SCAN single point with electric field gradients (8 atoms, 2,646 k-points): 9 s on 16 vCPUs (AMD EPYC).", "r²SCAN single point with electric field gradients (8 atoms, 1,280 k-points): 15 s on 4 vCPUs (AMD EPYC).", "r²SCAN single point (8 atoms, 588 k-points): 14 s on 4 vCPUs (AMD EPYC).", "Together these used 4.3 vCPU-minutes."]}}